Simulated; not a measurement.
{"material": "Fd-3m LaNi₂(110) on P6₃/mmc MnSb(10-10)", "family": "joints between two conductors", "design": {"substrate": "MnSb", "film": "LaNi2", "fit": 1}, "method": "One abrupt interface between two stoichiometric slabs in vacuum, at 0 K, with the film strained to the substrate. Indices are on the axes of each space group's standard setting. Each crystal was relaxed beforehand in r²SCAN+rVV10 in VASP. The learned potential PET-MAD ranked its faces and endings, and with D3 chose the arrangement, and but for magnetic metals and some other magnets set the film's thinning and inner displacements and each slab's far face, which DFT holds as they are. r²SCAN+rVV10 in our DFT code (PAW, 480 eV, dipole correction) relaxed up to 6 Å on each side of the interface, and the same atoms of each slab alone, for up to three pairs of endings. The values are those of the pair with the highest work of separation less the cost of its two cuts, which is the potential's less what the bare slabs gain in DFT.", "check_against_measurements": {"summary": "The works were compared with published values for 30 pairs. The 6 pairs of solid elements, whose values rest on estimated surface energies, were 0.27 J/m² off (root mean square), but the 24 of a metal on a carbide, nitride or boride, mostly measured as liquid drops and then raised by 28% (the median by which the solid metals' calculated surface energies exceed their liquids' measured surface tensions), were 1.3 J/m² too high on average, and their differences hardly beat predicting none (1.15 against 1.26 J/m²). The work functions of 41 faces, nearly all of elements, were 0.31 eV off, and 0.11 eV too low on average. Works between other compounds, and the distance, are unchecked. About a fifth of the library was added after this comparison: most of its magnets, ordered alloys and semimetals, every crystal of over 24 atoms, and those with Pr, Nd or a noble gas.", "properties": {"work of separation": {"bar": "missed, with an error in a change of 1.18 J/m², against a bar of 0.45 and 1.44 for predicting no change", "least_change_taken_as_resolved": "1.45 J/m²"}, "contact potential": {"bar": "missed, with an error in a change of 0.41 eV, against a bar of 0.30 and 0.82 for predicting no change", "least_change_taken_as_resolved": "0.45 eV"}}}, "warnings": ["r²SCAN often makes a magnetic metal's moments too large, as it may MnSb's.", "Nothing tests how far the two crystals would react in time, or whether this interface could be grown. Other faces, endings or oxygen contents can give very different values."], "caution": "Some of these results are doubtful; see the notes after them.", "substrate": {"formula": "MnSb", "space_group": "P6_3/mmc", "lattice_lengths_A": [4.125, 4.125, 5.763], "face": "(10-10)", "cells_in_the_ending": 1, "outer_planes_before_relaxing": "Sb, Mn₂ at 1.2 Å, Sb at 2.4 Å", "on_the_relaxed_bare_face": "each element's outermost atom lies at a depth of 0.0 Å for Sb and 1.2 Å for Mn", "bare_work_function_eV": 4.68}, "film": {"formula": "LaNi2", "space_group": "Fd-3m", "lattice_lengths_A": [7.277, 7.277, 7.277], "face": "(110)", "cells_in_the_ending": 1, "outer_planes_before_relaxing": "Ni₂, La₂Ni₂ at 1.3 Å, Ni₂ at 2.6 Å", "on_the_relaxed_bare_face": "each element's outermost atom lies at a depth of 0.0 Å for La and 0.5 Å for Ni", "note": "The lattice lengths are the unstrained crystal's, and the bare levels the strained film's.", "bare_work_function_eV": 2.85}, "fit": "2 cells of LaNi₂(110) on 3 of MnSb(10-10), with [001] along [1-21-3], in 71.3 Å² and 108 atoms; the film is strained by −1.8% and −3.0% in the plane and +3.4% along its normal", "values": {"work_of_separation_J_per_m2": 2.34, "shortest_distance_across_A": 2.49, "contact_potential_eV": -1.83}, "standard_errors": {}, "definitions": {"work_of_separation_J_per_m2": "The energy to part the interface into two relaxed slabs, with the film still strained.", "shortest_distance_across_A": "The shortest distance between an atom of the substrate and one of the film.", "contact_potential_eV": "The film's work function less the substrate's, on the bare faces that join."}, "search": ["the learned potential PET-MAD, with D3's dispersion, relaxed 32 placings of 2 pairs of endings, and has a work of separation of 2.87 J/m² for this one", "MnSb ends, before relaxing and in one cell of its face, in Sb, Mn₂ at 1.2 Å, Sb at 2.4 Å", "LaNi₂ ends, before relaxing and in one cell of its face, in Ni₂, La₂Ni₂ at 1.3 Å, Ni₂ at 2.6 Å", "the potential has no spin, and was given V in place of Mn", "in the search, magnetic MnSb kept its bulk's structure throughout"], "other_endings": ["in the same DFT with LaNi₂ ending in La₂Ni₂, Ni₂ at 1.3 Å, La₂Ni₂ at 2.6 Å, which ranks 0.35 J/m² behind: contact potential −2.15 eV and work of separation 2.03 J/m², with a bare work function of 2.53 eV for LaNi₂ and Ni–Mn nearest across (its joined cell's furthest atom, of Ni, moved 3.17 Å; less sure, for a rearranged joined cell, a rearranged bare slab and the start of a reaction or of mixing)"], "bonding": "shortest distance across 2.49 Å (Ni–Sb, the film's atom first); contacts within 1.17 times their covalent radii and 0.7 Å of both atoms' shortest: Ni–Sb 12.6 per nm² at 2.49–2.73 Å, Ni–Mn 9.8 per nm² at 2.56–2.88 Å, La–Mn 2.8 per nm² at 3.07–3.16 Å, La–Sb 4.2 per nm² at 3.27–3.35 Å", "magnetism": ["bulk MnSb is ferromagnetic, with 3.8 µB on Mn and 3.7 µB for each formula unit, which came lowest from 6 collinear starts in VASP's r²SCAN before it was relaxed, by 80 meV for each magnetic atom; longer and non-collinear orders weren't tried, and the real crystal's may differ", "in our DFT code's spheres, which differ from VASP's, its magnetic atoms nearest the interface have 3.8 to 4.1 µB on Mn, against 4.0 µB on Mn at the bare face; inside the slab they have 3.8 µB on Mn", "with spins started as in the bulk, the joined cell has 91.9 µB, and its parts 89.6"], "moments_of_the_structures_atoms_bohr_magnetons": [-0.23, 4.02, 4.02, -0.17, -0.17, 3.81, 3.81, -0.16, -0.16, 3.86, 3.79, -0.14, -0.12, 3.85, 3.78, -0.04, -0.23, 4.02, 4.01, -0.17, -0.17, 3.81, 3.81, -0.15, -0.17, 3.71, 3.69, -0.13, -0.12, 3.94, 3.88, -0.05, -0.22, 4.02, 4.02, -0.16, -0.17, 3.81, 3.82, -0.17, -0.16, 3.81, 3.85, -0.17, -0.15, 3.95, 4.14, -0.04, 0.03, 0.03, 0.0, 0.0, 0.0, 0.01, -0.0, -0.0, -0.01, -0.0, -0.0, -0.0, -0.0, -0.0, -0.0, -0.0, -0.0, -0.0, 0.0, 0.0, 0.0, -0.01, 0.0, -0.0, -0.01, 0.0, 0.0, 0.02, 0.26, 0.28, 0.03, 0.03, -0.0, -0.0, 0.01, 0.01, -0.0, -0.0, -0.0, -0.0, -0.0, -0.0, -0.0, -0.0, -0.0, -0.0, -0.01, -0.01, 0.0, 0.0, -0.01, 0.0, -0.03, -0.05, -0.0, -0.02, 0.05, -0.05, 0.08, 0.01], "structure": {"cell_A": [[4.125, 5.763, 0.0], [-8.249, 5.763, 0.0], [0.0, 0.0, 40.32]], "symbols": "Sb Mn Mn Sb Sb Mn Mn Sb Sb Mn Mn Sb Sb Mn Mn Sb Sb Mn Mn Sb Sb Mn Mn Sb Sb Mn Mn Sb Sb Mn Mn Sb Sb Mn Mn Sb Sb Mn Mn Sb Sb Mn Mn Sb Sb Mn Mn Sb La La Ni Ni Ni Ni La La Ni Ni Ni Ni La La Ni Ni Ni Ni La La Ni Ni Ni Ni La La Ni Ni Ni Ni La La Ni Ni Ni Ni La La Ni Ni Ni Ni La La Ni Ni Ni Ni La La Ni Ni Ni Ni La La Ni Ni Ni Ni", "substrate_atoms": 48, "positions_from_the_learned_potential_A": [[-4.12, 7.2, 6.95], [-2.06, 5.76, 8.14], [-2.06, 8.64, 8.14], [-4.12, 4.32, 9.33], [-2.06, 7.2, 10.52], [-0.0, 5.76, 11.71], [-0.0, 8.64, 11.71], [-2.06, 10.09, 12.9], [-4.12, 7.2, 14.09], [-2.06, 5.76, 15.28], [-2.06, 8.64, 15.28], [-4.12, 4.32, 16.47], [-2.06, 7.2, 17.66], [-4.12, 5.76, 18.86], [-4.12, 8.64, 18.86], [-2.06, 10.09, 20.05], [0.0, 1.44, 6.95], [-6.19, 5.76, 8.14], [2.06, 2.88, 8.14], [-4.12, 10.09, 9.33], [-6.19, 7.2, 10.52], [-4.12, 5.76, 11.71], [-4.12, 8.64, 11.71], [2.06, 4.32, 12.9], [0.0, 1.44, 14.09], [-6.19, 5.76, 15.28], [2.06, 2.88, 15.28], [-4.12, 10.09, 16.47], [-6.19, 7.2, 17.66], [0.0, 0.0, 18.86], [-0.0, 2.88, 18.86], [2.06, 4.32, 20.05], [0.0, 7.2, 6.95], [2.06, 5.76, 8.14], [-2.06, 2.88, 8.14], [-0.0, 4.32, 9.33], [-2.06, 1.44, 10.52], [4.12, 5.76, 11.71], [-0.0, 2.88, 11.71], [-2.06, 4.32, 12.9], [0.0, 7.2, 14.09], [2.06, 5.76, 15.28], [-2.06, 2.88, 15.28], [-0.0, 4.32, 16.47], [-2.06, 1.44, 17.66], [-0.0, 5.76, 18.86], [-4.12, 2.88, 18.86], [-2.06, 4.32, 20.05], [-2.37, 3.94, 33.37], [-1.72, 9.14, 33.37], [-4.11, 7.99, 32.8], [-2.05, 6.54, 32.79], [-4.19, 5.7, 31.85], [0.09, 7.38, 31.85], [-2.52, 8.06, 30.39], [-1.57, 5.02, 30.39], [-4.11, 3.66, 30.56], [-6.17, 5.1, 30.57], [0.02, 7.28, 29.12], [-4.13, 5.81, 29.11], [-2.55, 3.7, 27.81], [-1.55, 9.4, 27.81], [-4.11, 7.99, 27.81], [-2.05, 6.54, 27.81], [-4.09, 5.85, 26.56], [0.01, 7.22, 26.5], [-2.45, 8.16, 25.05], [-1.54, 4.86, 25.02], [-4.1, 3.66, 25.3], [-6.19, 5.15, 25.23], [0.11, 7.3, 23.85], [-4.17, 5.86, 24.1], [-2.93, 7.24, 20.94], [-4.17, 3.81, 22.47], [-4.25, 8.03, 22.99], [-1.99, 6.46, 22.97], [-6.2, 7.58, 20.09], [-0.26, 6.84, 21.04], [-6.5, 6.83, 33.37], [2.41, 6.26, 33.37], [0.01, 5.1, 32.8], [2.07, 3.66, 32.79], [-0.06, 2.82, 31.85], [-4.03, 10.26, 31.85], [1.61, 5.18, 30.39], [-5.7, 7.9, 30.39], [0.01, 0.78, 30.56], [-2.05, 2.22, 30.57], [-4.1, 10.17, 29.12], [-0.0, 2.92, 29.11], [-6.68, 6.58, 27.81], [2.57, 6.51, 27.81], [0.01, 5.11, 27.81], [2.07, 3.66, 27.81], [0.02, 2.98, 26.52], [-4.13, 10.17, 26.52], [1.66, 5.3, 24.91], [-5.74, 8.04, 25.22], [0.02, 0.83, 25.19], [-2.03, 2.22, 25.12], [-4.13, 10.29, 23.91], [-0.0, 2.84, 23.79], [-6.73, 6.45, 22.46], [2.31, 7.02, 21.73], [-0.04, 5.06, 22.58], [2.05, 3.7, 22.59], [0.1, 3.11, 21.24], [-4.14, 9.98, 21.47]], "relaxed_positions_A": [[-4.12, 7.2, 6.95], [-2.06, 5.76, 8.14], [-2.06, 8.64, 8.14], [-4.12, 4.32, 9.33], [-2.06, 7.2, 10.52], [0.0, 5.76, 11.71], [0.0, 8.64, 11.71], [-2.06, 10.09, 12.9], [-4.12, 7.2, 14.09], [-2.07, 5.74, 15.32], [-2.08, 8.61, 15.3], [-4.12, 4.17, 16.5], [-1.99, 7.17, 17.7], [-4.31, 5.85, 18.51], [-4.2, 8.65, 18.49], [-2.0, 10.37, 20.1], [0.0, 1.44, 6.95], [-6.19, 5.76, 8.14], [2.06, 2.88, 8.14], [-4.12, 10.09, 9.33], [-6.19, 7.2, 10.52], [-4.12, 5.76, 11.71], [-4.12, 8.64, 11.71], [2.06, 4.32, 12.9], [0.0, 1.44, 14.09], [-6.13, 5.72, 15.22], [2.03, 2.95, 15.21], [-4.13, 10.17, 16.34], [-6.34, 7.26, 17.39], [-0.02, -0.05, 18.87], [-0.02, 2.85, 18.98], [2.3, 3.97, 20.27], [0.0, 7.2, 6.95], [2.06, 5.76, 8.14], [-2.06, 2.88, 8.14], [0.0, 4.32, 9.33], [-2.06, 1.44, 10.52], [4.12, 5.76, 11.71], [0.0, 2.88, 11.71], [-2.06, 4.32, 12.9], [0.0, 7.2, 14.09], [2.02, 5.81, 15.32], [-2.02, 2.87, 15.33], [0.0, 4.37, 16.61], [-2.09, 1.44, 17.82], [0.1, 5.74, 19.22], [-4.01, 2.84, 19.38], [-1.68, 4.28, 20.75], [-2.26, 3.86, 33.63], [-1.6, 9.06, 33.63], [-4.0, 7.9, 33.06], [-1.94, 6.46, 33.04], [-4.07, 5.62, 32.11], [0.21, 7.29, 32.1], [-2.4, 7.97, 30.65], [-1.46, 4.93, 30.65], [-4.0, 3.58, 30.82], [-6.06, 5.02, 30.83], [0.14, 7.2, 29.38], [-4.01, 5.72, 29.37], [-2.44, 3.61, 28.07], [-1.44, 9.31, 28.07], [-4.0, 7.91, 28.07], [-1.94, 6.46, 28.07], [-3.95, 5.76, 26.81], [0.12, 7.13, 26.74], [-2.31, 8.04, 25.31], [-1.41, 4.76, 25.18], [-3.97, 3.58, 25.54], [-6.05, 5.07, 25.5], [0.17, 7.21, 24.05], [-4.03, 5.8, 24.36], [-2.88, 7.32, 20.92], [-4.24, 3.79, 22.71], [-4.04, 7.94, 23.19], [-1.97, 6.35, 23.07], [-6.26, 7.19, 19.88], [-0.2, 6.94, 21.46], [-6.38, 6.74, 33.63], [2.52, 6.17, 33.63], [0.12, 5.02, 33.06], [2.19, 3.58, 33.04], [0.05, 2.74, 32.11], [-3.92, 10.17, 32.1], [1.72, 5.09, 30.65], [-5.58, 7.82, 30.65], [0.13, 0.7, 30.82], [-1.94, 2.13, 30.83], [-3.99, 10.08, 29.38], [0.11, 2.84, 29.37], [-6.56, 6.49, 28.07], [2.69, 6.43, 28.07], [0.13, 5.02, 28.07], [2.19, 3.57, 28.07], [0.12, 2.91, 26.75], [-3.99, 10.09, 26.78], [1.79, 5.27, 25.13], [-5.6, 7.98, 25.5], [0.15, 0.74, 25.46], [-1.93, 2.14, 25.34], [-3.93, 10.18, 24.21], [0.16, 2.76, 24.05], [-6.58, 6.48, 22.75], [2.41, 6.86, 21.91], [0.05, 4.94, 22.76], [2.27, 3.7, 22.88], [0.38, 2.88, 21.54], [-3.87, 9.93, 21.8]], "largest_force_eV_per_A": 0.171}, "notes_on_the_results": {"warnings": ["The joined cell has rearranged, moving an atom of La in LaNi₂ by 4.2 Å, and another search could end elsewhere.", "The crystals have begun to react or mix, and the values include that. These atoms have lost at least half of their shortest bonds to their own crystal, and are bonded to the other: 1 La of LaNi₂ (from Ni to Mn) and 1 Ni of LaNi₂ (from Ni to Sb).", "Alone, the slab of LaNi₂ has rearranged, moving an atom of La by 3.3 Å, much as in the joined cell. Its bare levels are that slab's, and the work is measured against it.", "Relaxation hadn't settled in the joined cell (0.17 eV/Å)."]}, "run_times": ["structure search with the learned potential PET-MAD and D3 (108 atoms): 387 s on 16 vCPUs (AMD EPYC).", "r²SCAN+rVV10 relaxation of a slab in our DFT code, 5 runs (48 to 108 atoms): 90 to 4,003 s each on 16 vCPUs (AMD EPYC, Intel Xeon).", "r²SCAN+rVV10 relaxation of a slab in our DFT code, 3 runs (60 to 108 atoms): 648 to 3,929 s each on 16 vCPUs (AMD EPYC, Intel Xeon).", "r²SCAN+rVV10 single point of a slab in our DFT code (108 atoms): 870 s on 60 vCPUs (Intel Xeon).", "r²SCAN+rVV10 single point of a slab in our DFT code, 2 runs (48 to 60 atoms): 156 to 214 s each on 16 vCPUs (AMD EPYC, Intel Xeon).", "r²SCAN+rVV10 single point of a slab in our DFT code (108 atoms): 5,107 s on 60 vCPUs (Intel Xeon).", "r²SCAN+rVV10 single point of a slab in our DFT code (60 atoms): 933 s on 16 vCPUs (Intel Xeon)."]}